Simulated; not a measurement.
{"material": "amorphous Al₆₇La₃₃ oxide", "nominal_atomic_percent": {"Al": 26.8, "La": 13.2, "O": 60.0}, "how_its_cells_were_made": "The learned potential PET-MAD-S 1.6 cooled 6 melts of about 100 atoms (starting temperature 3400 to 3700 K) at 74 to 81 K/ps, with its pressure corrected to DFT's, to 45% of their starting temperature, and then to 300 K in a few ps. VASP, in r²SCAN+rVV10 without spin, then relaxed each glass's atoms and volume at 0 K. Springs kept the hot anions from pairing. So fast a quench leaves more disorder than a real glass has, and the composition may really crystallise or unmix.", "cell": "Number 5 of 6. One cell's values scatter about the glass's.", "atoms_in_the_cell": {"Al": 27, "La": 13, "O": 60}, "structure": {"method": "A learned potential's quench, last relaxed in r²SCAN+rVV10 by our DFT code.", "cubic_cell_side_angstrom": 11.168, "positions_angstrom": {"Al": [[1.09, 4.45, 6.79], [2.27, 5.0, 9.58], [10.43, 10.85, 6.03], [6.4, 0.41, 6.88], [5.58, 10.53, 3.78], [4.64, 6.41, 10.68], [4.66, 3.64, 4.23], [10.94, 9.19, 3.4], [5.38, 2.99, 6.99], [0.26, 4.76, 0.33], [4.81, 9.15, 0.1], [7.1, 2.54, 10.77], [0.13, 8.0, 0.76], [2.43, 6.51, 1.12], [9.74, 6.37, 2.7], [0.78, 0.57, 2.41], [2.89, 9.34, 2.63], [6.9, 8.82, 5.32], [7.05, 10.74, 9.72], [0.27, 1.64, 7.12], [6.73, 2.07, 2.47], [9.65, 2.2, 1.35], [2.68, 11.13, 0.05], [5.64, 4.59, 9.08], [6.18, 5.74, 5.88], [8.64, 9.19, 7.66], [4.81, 1.24, 9.15]], "La": [[8.64, 6.79, 10.57], [10.55, 10.99, 10.18], [9.42, 3.43, 8.83], [10.04, 6.57, 5.84], [8.05, 9.68, 1.83], [3.32, 3.04, 0.8], [8.55, 3.18, 4.91], [5.74, 6.88, 2.78], [2.7, 1.01, 5.19], [0.92, 3.91, 3.48], [2.74, 7.14, 5.54], [1.5, 8.21, 8.78], [5.48, 8.25, 8.28]], "O": [[8.13, 7.88, 8.66], [1.48, 3.77, 10.5], [3.62, 9.98, 1.06], [3.7, 1.13, 10.44], [10.68, 8.3, 10.31], [10.13, 5.04, 10.19], [1.35, 5.31, 5.28], [5.68, 4.8, 7.29], [1.75, 8.07, 1.51], [10.07, 10.22, 4.46], [6.25, 10.52, 5.48], [8.3, 10.22, 10.75], [6.89, 2.09, 6.66], [0.97, 0.12, 6.46], [3.99, 7.95, 10.24], [10.91, 1.68, 8.79], [1.99, 5.39, 7.94], [6.09, 6.29, 9.72], [10.69, 7.49, 3.76], [10.07, 10.12, 7.67], [6.26, 3.06, 3.82], [4.88, 2.94, 8.67], [8.79, 2.12, 10.97], [10.48, 4.46, 6.98], [9.91, 1.45, 6.18], [2.0, 1.03, 1.25], [3.39, 3.2, 3.13], [0.72, 7.75, 6.65], [8.47, 2.28, 2.64], [4.26, 2.79, 5.7], [7.81, 5.3, 5.59], [9.87, 4.98, 3.8], [8.44, 8.58, 6.02], [4.8, 0.51, 7.56], [3.45, 8.16, 7.44], [10.67, 6.35, 1.16], [6.03, 2.69, 0.97], [4.02, 4.9, 9.97], [10.31, 9.1, 1.73], [6.53, 1.22, 9.74], [1.46, 2.77, 6.56], [1.78, 6.4, 10.58], [10.77, 3.51, 1.42], [1.57, 10.27, 10.18], [0.92, 1.62, 3.78], [3.6, 7.9, 3.39], [6.52, 8.97, 3.61], [5.91, 7.5, 5.93], [7.17, 3.96, 9.74], [1.74, 5.0, 1.62], [5.48, 10.04, 9.93], [4.96, 5.36, 4.63], [3.86, 10.56, 3.76], [1.3, 10.11, 3.09], [6.46, 0.33, 2.65], [4.18, 6.13, 1.16], [6.12, 8.4, 0.95], [7.31, 10.42, 7.96], [8.18, 6.96, 2.11], [10.47, 0.64, 1.45]]}}, "density": {"method": "The volume that VASP's r²SCAN+rVV10 gave after the learned potential's quench.", "known_error": "It was 4% from the measured density (root mean square) in 45 oxide glasses and dense films.", "g_per_cm3": 4.17}, "thermal_conductivity": {"method": "Calculated by the harmonic theory of Allen and Feldman, in r²SCAN+rVV10 without spin, by our plane-wave PAW DFT code. That relaxed the cell's atoms again at its volume, to 0.003 eV/Å, and found its force constants by perturbation theory, at 500 eV and Γ. They were interpolated to 4×4×4 wavevectors, with the long-ranged forces of the Born charges. A mode's diffusivity sums its couplings to the others by the heat flux, and we gave that sum's delta function a Gaussian's standard deviation of 1.2 meV, which is four spacings of the lower half of the modes. The modes have Bose–Einstein statistics, and the structure is frozen at every temperature. Anharmonicity, the long free paths of sound waves, any electrons' heat and a film's interfaces are left out.", "known_error": "It usually reads low, and it failed its check on films. For about 55 bulk oxide glasses at room temperature, it gave a median 0.8 of the measured value, and 0.65 to 1.1 for eight in ten. About a quarter of those were measured as diffusivities, which we multiplied by our own heat capacities. For 19 oxide and nitride films the median was 0.8 too, but that range was 0.5 to 1.6, and it predicted the changes between one laboratory's films no better than assuming none. In–Zn and In–Ga–Zn oxides read 0.45 to 0.75, and no oxide of Hf or Zr could be checked. Other temperatures are nearly unchecked, and the cold values can be much lower still, as Si₃N₄'s was at 100 K.", "at_300_k_w_per_m_k": 0.848, "along_x_y_and_z_at_300_k_w_per_m_k": [0.815, 0.848, 0.88], "by_temperature_w_per_m_k": {"100 K": 0.402, "150 K": 0.574, "200 K": 0.697, "250 K": 0.784, "300 K": 0.848, "400 K": 0.929, "500 K": 0.975, "600 K": 1.0}}, "dielectric_response": {"method": "Perturbation theory in r²SCAN+rVV10 by our DFT code, on a shifted 2×2×2 mesh, with the ions' part from the harmonic modes at Γ. One soft mode can dominate that part in a cell.", "known_error": "These weren't themselves checked against measurements. In 356 oxide cells both constants were a median 2% above those of a method in VASP, whose static constant erred by about 25% against measured oxides. That one was 1.6 to 1.8 times too high for five of nine films with much La or Zr, and only 0.4 to 0.6 of the four highest measured constants, those of Nb₂O₅, SrTa₂O₆, LaLuO₃ and a bismuth borate.", "electronic_dielectric_constant": 3.16, "static_dielectric_constant": 12.3, "mean_born_charges_e": {"Al": 2.63, "La": 3.93, "O": -2.04}}, "run_times": ["r²SCAN+rVV10 relaxation, perturbation theory with a field and Allen–Feldman sums in our DFT code (100 atoms): 489 s on 16 vCPUs (AMD EPYC)."]}